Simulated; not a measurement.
{"formula": "ZrRuAu2", "space_group": "P4/mmm", "property": "Bader charges", "method": {"name": "r²SCAN, with Bader's analysis of the density", "program": "our DFT code", "known_error": "In our tests on over 100 crystals, our DFT code's and VASP's mean charges of an element differed by 0.01 e in the median, and by about 0.3 e at most, in perchlorates, where our DFT code's match a calculation with all the electrons."}, "notes": ["A Bader charge is not an oxidation state: in a salt it's usually smaller, and in an alloy it also counts how the atoms share the space.", "Our own script averages the atoms' charges, and gives any maximum of the density on a bond between two like atoms of a non-metal or metalloid to those atoms.", "Electrons between the atoms, as in an electride, count as an atom's unless the density has a maximum there.", "The values leave out spin–orbit coupling."], "structure": {"cell": {"a": 3.924, "c": 4.386}, "sites": [["Zr", "1a", 0, 0, 0], ["Ru", "1c", 0.5, 0.5, 0], ["Au", "2e", 0, 0.5, 0.5]], "relaxed_in": "r²SCAN", "starting_structure": "a calculated one from the Alexandria database"}, "values": {"mean_charges_e": {"Zr": 1.77, "Ru": -0.45, "Au": -0.66}, "mean_basin_volumes_Å3": {"Zr": 12.5, "Ru": 17.4, "Au": 18.8}}, "ground_state": {"method": "r²SCAN", "program": "our DFT code", "energy_above_hull_meV_per_atom": 63, "magnetic_order": "none"}, "run_times": {"this_property": ["Our DFT code, r²SCAN single point with Bader charges (4 atoms, 3,136 k-points): 15 s on 4 vCPUs (AMD EPYC)."]}}